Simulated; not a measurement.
{"formula": "La8Zn2In", "space_group": "C2/m", "property": "optical response and colour of a metal", "method": {"name": "r²SCAN", "program": "dft", "known_error": "In our tests on 21 metals, its reflectance near 633 nm missed the measured one by 4 percentage points in the median, but by 19 to 28 in copper, TiN and AuAl₂, and in an earlier test by 38 in VN."}, "notes": ["The spectrum is that of independent particles, without local fields or spin–orbit coupling. The free electrons' damping isn't calculated, but taken as 0.1 eV. The transitions between bands are smeared by 0.1 eV, and their lifetimes, which would smooth peaks and dips, are left out.", "A reflectance is a flat surface's at normal incidence, and the colour is that of its mirror reflection in daylight. They and ε are means over polarisations. The film is free-standing and has that mean ε, and the sunlight is AM1.5G. The sphere is far smaller than the wavelength, and a value for a range is a mean over photon energy.", "r²SCAN misplaces the f levels of La, so the transitions from or to them are unreliable.", "The lowest plasmon is taken as the first energy at which ε₁ rises through zero with an ε₂ under 2, or under 5 if that zero is sharp. The strongest peak of energy loss can lie far higher. Over 8 eV ε₁ often grazes zero, so the plasmon can be many eV wide, and another zero could have counted. Its energy hasn't been tested against measurement."], "structure": {"cell": {"a": 18.583, "b": 5.075, "c": 8.184, "beta": 115.07}, "sites": [["La", "4i", 0.0878, 0, 0.4633], ["La", "4i", 0.1783, 0, 0.9765], ["La", "4i", 0.3146, 0, 0.708], ["La", "4i", 0.4659, 0, 0.2406], ["Zn", "4i", 0.3176, 0, 0.3321], ["In", "2a", 0, 0, 0]], "relaxed_in": "r²SCAN", "starting_structure": "a calculated one from the Alexandria database"}, "values": {"unscreened_plasma_energy_of_free_electrons_eV": 2.43, "least_unscreened_plasma_energy_over_polarisations_eV": 2.23, "polarisation_of_plasmon_and_onset": "in the direction in which the crystal conducts best", "lowest_plasmon_eV": 10.8, "interband_onset_eV": null, "reflectance_percent": {"450 nm": 66, "550 nm": 67, "633 nm": 66, "650 nm": 66}, "permittivity_at_633_nm": {"ε1": -11, "ε2": 23}, "interband_ε2": {"0.5 eV": 98, "0.75 eV": 68, "1 eV": 53, "1.25 eV": 43, "1.5 eV": 33, "2 eV": 22, "3 eV": 8.8, "5 eV": 4.9}, "plasmonic_quality_−ε1/ε2_at_633_nm": 0.46, "colour_CIELAB": {"L*": 85, "a*": -1, "b*": 1, "C*": 2}, "sunlight_absorbed_by_an_opaque_piece_percent": 32, "daylight_through_a_10_nm_film_percent": 20, "width_of_hyperbolic_range_eV": 0.0, "absorption_of_a_small_sphere_in_water_um2_per_um3": {"400 to 700 nm": 16, "700 to 1350 nm": 3.7}, "mean_interband_ε2_from_800_to_2500_nm": 55}, "ground_state": {"method": "r²SCAN", "program": "dft", "energy_above_hull_meV_per_atom": 27, "magnetic_order": "none"}, "notes_on_the_results": {"notes": ["The free electrons' plasma energy is 2.43 eV (2.6 at 51° from a, 2.5 along b and 2.2 at 26° from c). The plasmon is given for light polarised in the direction in which the crystal conducts best. With the transitions between bands, the lowest plasmon lies at 10.80 eV, where that polarisation's ε₁ rises through zero and ε₂, with the free electrons' part, is 0.65.", "For light polarised in the direction in which the crystal conducts best, the ε₂ of the transitions between bands is already over 1 at 0.3 eV, the lowest energy that is looked at, so no onset is given. A clear window, in which it stays under 1 just above the plasmon, is looked for only where the plasmon lies under 5 eV.", "At 633 nm, depending on the polarisation, the reflectance runs from 65 to 68%, a contrast of 3 points.", "The absorption of a small sphere of it in water has no strong, clear peak between 0.5 and 5 eV, but rises to 107 μm² per μm³ by 5 eV. The sphere's plasmon needs ε₁ near −3.5 and a small ε₂.", "From 0.3 eV, the lowest energy that is looked at, to 0.92 eV, ε₁ is negative for one polarisation and positive for another. But to count as hyperbolic it has to be larger in size than ε₂ in both, and no such range is 0.05 eV wide. Within that stretch it comes nearest at 0.48 eV, where ε is −15 + 124i nearly perpendicular to the bc plane and 11 + 91i along b."]}, "run_times": {"this_property": ["r²SCAN single point with independent-particle optics (11 atoms, 200 k-points, 100-point k-mesh for the optics, 254 bands, k·p interpolation between the k-points): 54 s on 16 vCPUs (Intel Xeon)."]}}